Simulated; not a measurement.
{"title": "Diffusion of Si through Ta, by vacancies", "series": ["Guests in Ta, on the host's site", "Si in elemental metals, on the host's site"], "method": "Plane-wave PAW DFT in our DFT code, in a neutral periodic cell of the ideal crystal, of fixed size, at 0 K, with no zero-point energy or spin–orbit coupling. The learned potential PET-OMat-S 1.0 proposed starting structures, and gives none of the values. r²SCAN relaxed them with quicker settings: a 2×2×2 k-mesh, a smearing of 0.2 eV, coarser grids, larger cores for a host's late metals, and plane waves that fade out around 390 eV. r²SCAN's energies are single points at those structures, on a 5×5×5 mesh (interpolated from a coarser one) with that cutoff at 390 eV and a search for lower electronic and magnetic states, and are extrapolated from a smearing of 0.1 eV to none. PBEsol, RPBE and optB86b-vdW gave single points on the coarse mesh, with spin only where r²SCAN has moments and with those structures stretched to each one's own lattice, and take r²SCAN's correction for the mesh. Tantalum has 13 valence electrons.", "search": "The potential found 4 forms and tried 21 paths between them. r²SCAN then made 4 relaxations, screened the saddles that could matter by single points, and made 2 climbing-image elastic bands, from bent starts. No saddle's vibrations were calculated. The search allows one vacancy, within 5.2 Å of the guest, and at most one host atom on a wrong site, so it leaves out clusters of vacancies. This is diffusion through the perfect lattice, while in a real film grain boundaries are often much faster.", "definitions": "The migration barrier is the highest saddle of the lowest path found on which the guest can travel without end, over the defect's lowest form. The pair has to travel as a whole, so the vacancy must also get round the guest, or leave it and come back. A binding energy is positive where the two attract. The activation energies are the highest saddle over the lone guest on its site, with and without the cost of making the vacancy, and hold at low temperature while few guests are paired. But where a vacancy costs less than the binding energy, most guests on these sites are paired in equilibrium, so the one with equilibrium vacancies counts from the pair, and equals the migration barrier. Clusters aren't allowed for. A guest that prefers another sort of site has to pay that difference too. A removed host atom joins the host. A relaxation volume is by how much the defect would swell a free crystal, and directions are on the conventional cell's three axes.", "known_errors": "Against measurements, the main method's activation energies were 7% off on average (0.23 eV, and at worst 32% too low, for Pt in Pt) for self-diffusion in 9 metals, and 6% off on average (0.22 eV, and at worst 17% too high, for Al in Zr) for 14 solutes in Ni, W, Ti and Zr. Differences between guests in one host were off by 0.28 eV, which is 74% of their mean size, and 10 of the 11 over 0.3 eV had the right sign. That misses our mark for the differences. The barrier wasn't checked apart from the other terms. In tests, a final mesh 1.6 times as dense moved 9 barriers by 0.01 eV on average (0.4% of their size, and 0.03 eV at most), and 21 vacancies' formation energies by 0.03 eV on average (1.4% of their size, and 0.13 eV at most). Cells of twice the size moved 14 barriers by 0.09 eV on average (3.0% of their size, and 0.39 eV at most), and 12 vacancies' formation energies by 0.07 eV on average (2.3% of their size, and 0.29 eV at most). VASP in our DFT code's place moved 7 barriers by 0.01 eV on average (0.3% of their size, and 0.02 eV at most), and 4 vacancies' formation energies by 0.01 eV on average (0.3% of their size, and 0.02 eV at most). The search can miss a lower path or form. Of 53 routes that a test searched again, twice as hard and with other potentials, 4 ended with a saddle or a resting form over 0.1 eV lower, and 2 with one that much higher, by up to 23% of the barrier. Binding energies are less sure in proportion. The denser mesh moved 7 of them by 0.03 eV on average (9% of their size, and 0.06 eV at most), and the larger cells moved 10 by 0.04 eV (10%, and 0.14 eV at most).", "host": {"name": "Ta", "structure": "body-centred cubic", "space_group": "Im-3m (229)", "r²SCAN lattice constants, Å": [3.305, 3.305, 3.305], "r²SCAN bulk modulus, GPa": 201, "supercell": "108 sites, at least 14.02 Å from their images"}, "values": {"migration barrier, eV": {"r²SCAN": 0.94, "PBEsol": 0.9, "RPBE": 0.85, "optB86b-vdW": 0.89}, "vacancy's formation energy, eV": {"r²SCAN": 3.17, "PBEsol": 3.27, "RPBE": 2.95, "optB86b-vdW": 3.19}, "activation energy with equilibrium vacancies, eV": {"r²SCAN": 3.52, "PBEsol": 3.61, "RPBE": 3.26, "optB86b-vdW": 3.53}, "binding energy of the lowest pair, eV": {"r²SCAN": 0.59, "PBEsol": 0.56, "RPBE": 0.55, "optB86b-vdW": 0.55}, "activation energy at a fixed concentration of vacancies, eV": {"r²SCAN": 0.36, "PBEsol": 0.34, "RPBE": 0.31, "optB86b-vdW": 0.34}, "r²SCAN binding energy of a pair 4.67 Å apart, partly with the quicker settings, eV": -0.02, "the path's highest hop that moves the guest": {"in which": "the guest moves 2.83 Å", "its top over the lowest pair, eV": {"r²SCAN": 0.87, "PBEsol": 0.71, "RPBE": 0.68, "optB86b-vdW": 0.66}}, "directions": "That barrier is for travel in all three dimensions.", "agreement": "r²SCAN, PBEsol, RPBE and optB86b-vdW put the migration barrier from 0.85 to 0.94 eV, a spread of 10% of r²SCAN's value."}, "rates": {"about": "Each is log₁₀ of a rate in s⁻¹, as ν exp(−E/kT) with that functional's energy. ν is 2 THz, the frequency in a sine-shaped well of the limiting hop's r²SCAN height, length and mass. That leaves out the entropy and the number of equivalent hops, which can add two or more decades, and an error of 0.1 eV is 0.75 decades at 400 °C.", "one pair's passages over the highest saddle": {"100 °C": {"r²SCAN": -0.4, "PBEsol": 0.1, "RPBE": 0.8, "optB86b-vdW": 0.3}, "400 °C": {"r²SCAN": 5.2, "PBEsol": 5.6, "RPBE": 5.9, "optB86b-vdW": 5.7}, "800 °C": {"r²SCAN": 7.9, "PBEsol": 8.1, "RPBE": 8.3, "optB86b-vdW": 8.1}}, "one guest atom's, with equilibrium vacancies": {"100 °C": {"r²SCAN": -35.3, "PBEsol": -36.5, "RPBE": -31.7, "optB86b-vdW": -35.4}, "400 °C": {"r²SCAN": -14.1, "PBEsol": -14.7, "RPBE": -12.1, "optB86b-vdW": -14.1}, "800 °C": {"r²SCAN": -4.2, "PBEsol": -4.7, "RPBE": -3.0, "optB86b-vdW": -4.3}}}, "the lowest form, in r²SCAN": {"form": "The guest is on a site of Ta, 0.16 Å from its centre. Empty site: Ta (3.5 Å from the guest).", "guest's nearest atoms' distances, Å": {"Ta": [2.79, 2.79, 2.79, 2.79, 2.86, 2.87, 2.87, 2.87, 3.11, 3.26, 3.26, 3.26, 3.26]}, "guest's Bader charge, e": -1.24, "guest's Bader volume, Å³": 19.8, "guest's moment, μB": 0.0, "relaxation volume, Å³": -13.2, "atoms around the guest (x y z from it, Å)": "Ta -1.50 1.67 -1.67; Ta -1.50 1.67 1.67; Ta -1.50 -1.67 -1.67; Ta -1.50 -1.67 1.67; Ta 1.88 1.53 1.53; Ta 1.88 1.53 -1.53; Ta 1.88 -1.53 -1.53; Ta 1.88 -1.53 1.53; Ta -3.11 0.00 0.00; Ta 0.17 3.26 0.00; Ta 0.17 0.00 -3.26; Ta 0.16 0.00 3.26; Ta 0.16 -3.26 0.00"}, "the highest saddle, in r²SCAN": {"on a hop in which": "an atom of Ta moves 2.49 Å", "that atom's nearest atoms' distances, Å": {"Ta": [2.74, 2.74, 2.81, 2.81, 2.86, 3.3, 3.44, 3.44, 3.44, 3.44, 3.5], "Si": [2.77]}, "guest's nearest atoms' distances, Å": {"Ta": [2.77, 2.8, 2.8, 2.8, 2.81, 2.82, 2.91, 2.92, 3.16, 3.19, 3.2, 3.29, 3.3]}, "guest's Bader charge, e": -1.15, "guest's Bader volume, Å³": 19.3, "guest's moment, μB": 0.0, "relaxation volume, Å³": -12.8, "atoms around the guest (x y z from it, Å)": "Ta 2.56 -0.76 0.76; Ta -1.52 1.64 1.67; Ta -1.58 -1.64 1.63; Ta -1.52 -1.68 -1.65; Ta 1.82 1.51 -1.51; Ta -1.54 1.66 -1.67; Ta 1.73 1.71 1.60; Ta 1.73 -1.61 -1.71; Ta -3.16 0.01 -0.01; Ta 0.21 -0.08 3.18; Ta 0.21 -3.19 0.08; Ta 0.09 3.29 -0.02; Ta 0.09 0.02 -3.30"}, "path": {"about": "Energies here are r²SCAN's with the quicker settings, over form A, which is the lowest with the final ones. These hops can be repeated without end, and each round advances the guest by 1.65 Å along [0 0 1] on average.", "forms": {"A": {"energy, eV": 0.0, "form": "The guest is on a site of Ta, 0.16 Å from its centre. Empty site: Ta (3.5 Å from the guest)."}, "B": {"energy, eV": 0.31, "form": "The guest is on a site of Ta, 0.02 Å from its centre. Empty site: Ta (2.8 Å from the guest)."}}, "hops": [{"from": "A", "to": "B", "in which": "an atom of Ta moves 2.49 Å", "top, eV": 0.92}, {"from": "B", "to": "B", "in which": "the guest moves 2.83 Å", "top, eV": 0.84}, {"from": "B", "to": "A", "in which": "an atom of Ta moves 2.49 Å", "top, eV": 0.92}]}, "run_times": ["r²SCAN relaxation of the perfect supercell, in our DFT code (108 atoms): 93 s on 16 vCPUs (AMD EPYC).", "r²SCAN single points at the full cutoff, on the fine mesh with a search for lower electronic states, and on the coarse mesh, in our DFT code, 6 runs (107 to 108 atoms): 811 to 1,579 s each on 16 vCPUs (AMD EPYC).", "single points in PBEsol, RPBE, optB86b-vdW, in our DFT code, 4 runs (107 to 108 atoms): 147 to 879 s each on 8 vCPUs (AMD EPYC, Intel Xeon).", "relaxations of a reference crystal or molecule in each functional, in our DFT code, 4 runs (1 to 8 atoms): 5 to 12 s each on 8 vCPUs (AMD EPYC).", "a search for forms and paths with the learned potential PET-OMat-S 1.0, which only proposes structures (107 atoms): 189 s on 8 vCPUs (AMD EPYC).", "a stretch of the search for the lowest path, which is many r²SCAN relaxations and elastic bands, in our DFT code (107 atoms): 1,403 s on 16 vCPUs (AMD EPYC).", "a search for single sites' forms with the learned potential PET-OMat-S 1.0, which only proposes structures, 2 runs (107 to 108 atoms): 58 to 107 s each on 4 vCPUs (AMD EPYC).", "r²SCAN relaxations of one site, in our DFT code, 2 runs (107 to 108 atoms): 90 to 148 s each on 8 vCPUs (AMD EPYC, Intel Xeon)."]}